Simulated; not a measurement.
{"material": "amorphous SiO₂/largely crystalline HfO₂ with an oxide layer of 75% Be and 25% Ta", "family": "dipole layers between amorphous silica and largely crystalline hafnia", "design": {"dopant": "Be", "codopant": "Ta", "share": 25}, "added_cations_1e14_per_cm2": {"Be": 5.44, "Ta": 1.81}, "method": "Learned potentials made this structure. NEP89 quenched the two films, and PET-MAD relaxed them, and then, with every mass set to 25 u, melted the middle of the stack at 5000 K, held it at 3200 K for 4.5 ps, cooled it to 1400 K in 9 ps and then to 100 K, and relaxed it. r²SCAN at 500 eV (PAW, Γ point, dipole correction) then relaxed it for up to 12 steps, towards 0.12 eV/Å. Atoms tagged 0 stayed where the potentials put them, and those tagged 2 moved as one body. The undoped stacks' and crystalline oxides' values were calculated beforehand in the DFT code, with the same PAW files. A threshold shift is the vacuum step of a blank, which is the same stack with a layer of HfO₂, less this stack's.", "check_against_measurements": "This method missed its check: for six elements, differences between mean shifts were 0.32 V off, where 0.25 was allowed and predicting no change gives 0.44. That supports a large change's direction, and not its size. The other quantities are unchecked. No measured shift was compared for Be.", "limits": "There is no silicon channel, gate metal or fixed charge, and the layer was put at the interface by hand. The potentials have no explicit long-range electrostatics. PET-MAD's energies favour large dipoles more than r²SCAN's do, so it probably exaggerates differences between layers. The slab's free faces can set its gap. The melt's height is fixed by an assumed volume for each oxide, which the added thickness mostly repeats.", "note": "This is one small glass. Its step scatters from glass to glass by 0.6 to 1.2 V, depending on the layer, so only the mean of many is a prediction. A state's shares are as the DFT code divides it among the atoms, and another division would give other shares.", "zero_of_the_shifts": "The blank only adds HfO₂ to HfO₂, which should shift nothing, yet its vacuum step lies 0.26 ± 0.05 V from that of the stack with no layer, for an unknown cause. So the zero of these shifts is unsure by about that much, and those from the blank were mostly more negative than the measured ones.", "threshold_shift_of_all_cells_V": {"mean": 0.172, "standard_error": 0.075, "cells": 128, "mean_from_the_stack_with_no_layer": 0.437}, "r2SCAN": {"vacuum_step_hafnia_less_silica_eV": -2.527, "slab_gap_eV": 3.434, "highest_filled_state_shares": {"Si": 0.04, "O": 0.94, "Hf": 0.0, "Be": 0.02, "Ta": 0.0}, "lowest_empty_state_shares": {"Si": 0.0, "O": 0.39, "Hf": 0.58, "Be": 0.0, "Ta": 0.03}, "threshold_shift_V": 0.385, "largest_force_left_eV_per_angstrom": 0.109, "dopants": {"Be": {"effective_coordination_number": 3.03, "oxygen_bond_angstrom": 1.561, "share_of_its_oxygens_on_Si": 0.64, "share_of_its_oxygens_on_Hf": 0.21}, "Ta": {"effective_coordination_number": 4.42, "oxygen_bond_angstrom": 1.895, "share_of_its_oxygens_on_Si": 0.4, "share_of_its_oxygens_on_Hf": 0.6}}, "Si_O_Si_bridges": 37, "oxygens_on_one_Si": 22, "O_O_bonds": 0}, "structure_from_the_learned_potentials": {"cell_angstrom": [10.5, 10.5, 28.0], "elements": "Si Si O O O Si O Si Si O O Si O O Si O O O O O O Si O O Si Si Si Si O O O Si O O O O Si O Si O O O O O Si O O O Si O O Si O Si O O Si O O O Si O Si O O O O O Si O Si O Hf O Hf O O O O O O O O O Hf Hf Hf Hf O O O O O O O Hf Hf Hf O O O O O Hf Hf O O O O Hf O Hf O O O Hf O Hf Hf O Hf O O Hf O O O O Hf Hf Hf O Hf O O O O O Hf O Hf O O O O O O O Be O O O Be Be Be O O Be Be O Ta Ta O", "tags": "1101001110111000010010110100001001100010000000110111110001011111001110111111111111212121212221121122212222212222121221221212122121211121211112221111111111111111111", "positions_angstrom": [[9.125, 6.054, 11.841], [5.678, 7.5, 9.435], [6.332, 1.3, 5.14], [1.326, 8.205, 11.312], [5.314, 8.679, 8.347], [4.929, 1.329, 5.993], [2.135, 1.291, 10.195], [7.899, 3.422, 10.418], [0.848, 0.777, 15.684], [9.841, 3.925, 6.867], [4.402, 4.291, 12.299], [9.112, 0.771, 11.638], [2.478, 3.813, 10.711], [1.359, 10.039, 5.386], [8.41, 9.022, 7.334], [3.289, 8.158, 5.567], [5.456, 6.79, 6.363], [6.295, 3.342, 10.665], [3.045, 9.826, 7.579], [9.927, 9.384, 6.905], [4.49, 6.479, 10.0], [8.284, 3.799, 7.328], [8.559, 1.937, 10.606], [7.743, 6.14, 16.649], [10.483, 0.13, 6.032], [6.149, 9.816, 14.553], [7.74, 1.018, 5.914], [6.879, 6.454, 7.058], [4.402, 2.863, 6.074], [0.426, 1.409, 6.902], [0.343, 2.788, 11.554], [3.821, 6.833, 6.346], [3.861, 0.31, 5.303], [4.313, 1.809, 11.648], [6.308, 2.589, 13.129], [8.003, 7.577, 6.729], [0.567, 2.962, 7.293], [3.082, 6.84, 7.824], [1.4, 2.738, 10.277], [7.867, 2.301, 6.901], [8.279, 9.181, 8.926], [9.19, 0.723, 5.16], [6.716, 6.516, 8.677], [3.444, 5.372, 5.719], [4.472, 10.071, 8.353], [1.948, 3.514, 6.719], [8.991, 1.649, 13.094], [4.27, 10.382, 9.906], [2.856, 9.693, 5.949], [5.15, 10.137, 13.363], [8.528, 4.598, 11.356], [3.3, 5.799, 9.024], [6.407, 8.272, 10.624], [5.329, 3.011, 11.924], [8.104, 3.951, 8.92], [0.556, 2.949, 8.911], [3.469, 4.04, 6.669], [3.464, 4.055, 15.319], [7.447, 10.14, 6.696], [7.019, 8.455, 14.393], [3.638, 7.234, 15.292], [2.782, 10.169, 12.145], [1.569, 6.653, 11.269], [0.237, 5.871, 11.818], [3.98, 4.497, 8.174], [5.157, 0.792, 7.527], [1.894, 6.063, 9.769], [8.098, 10.007, 11.455], [3.401, 0.677, 11.007], [7.414, 4.981, 6.633], [7.968, 8.714, 10.489], [8.794, 7.377, 10.931], [7.75, 6.863, 18.569], [0.293, 5.372, 16.656], [7.681, 1.948, 18.648], [2.239, 6.306, 15.179], [6.252, 0.512, 18.452], [7.984, 2.837, 16.865], [5.271, 9.523, 15.916], [4.882, 2.502, 16.891], [5.065, 5.192, 17.802], [9.481, 2.803, 19.244], [2.395, 9.555, 22.852], [5.786, 7.657, 19.063], [2.392, 2.871, 21.326], [8.944, 4.598, 16.571], [5.892, 8.12, 21.332], [9.577, 9.363, 17.461], [4.143, 6.716, 20.846], [5.913, 2.854, 19.282], [9.394, 9.551, 22.856], [7.642, 9.238, 21.039], [2.392, 1.495, 22.799], [9.474, 7.882, 19.116], [7.666, 8.632, 17.489], [4.145, 0.206, 22.424], [2.368, 9.216, 17.514], [7.61, 2.364, 14.51], [2.393, 6.745, 22.801], [0.643, 9.238, 21.036], [0.646, 6.718, 20.845], [0.592, 1.991, 16.744], [0.643, 3.988, 21.033], [5.893, 2.872, 21.326], [7.644, 0.204, 22.425], [2.391, 4.303, 22.853], [7.641, 6.718, 20.846], [2.227, 5.323, 18.744], [4.142, 1.467, 20.842], [7.643, 5.455, 22.425], [0.645, 1.466, 20.84], [9.393, 2.871, 21.326], [6.671, 4.266, 15.112], [5.894, 4.3, 22.855], [9.18, 5.364, 18.605], [4.143, 5.455, 22.427], [7.644, 1.467, 20.842], [5.723, 9.299, 17.736], [0.644, 5.454, 22.424], [9.394, 6.742, 22.799], [0.532, 1.616, 18.695], [4.143, 3.989, 21.038], [0.734, 7.776, 17.042], [9.393, 8.121, 21.33], [2.359, 7.887, 19.208], [4.146, 9.241, 21.035], [9.393, 1.491, 22.795], [2.435, 2.324, 19.093], [2.394, 8.121, 21.329], [4.348, 1.687, 18.645], [0.644, 0.206, 22.422], [3.648, 7.629, 16.961], [3.831, 6.417, 18.783], [0.843, 10.125, 18.406], [5.892, 9.549, 22.86], [1.689, 4.101, 13.46], [9.394, 4.301, 22.853], [3.891, 10.198, 18.342], [6.771, 6.543, 14.131], [10.101, 10.23, 15.763], [0.525, 6.336, 18.677], [5.894, 1.489, 22.793], [7.644, 3.989, 21.036], [5.89, 6.74, 22.801], [0.065, 0.124, 11.6], [3.403, 8.388, 14.261], [8.585, 6.202, 13.358], [7.107, 0.566, 15.006], [4.459, 5.888, 12.011], [4.941, 6.269, 15.26], [2.846, 6.074, 12.151], [1.007, 1.472, 14.214], [1.006, 6.563, 16.056], [3.766, 9.534, 13.285], [2.798, 4.42, 12.092], [9.038, 0.472, 18.394], [9.413, 3.659, 14.66], [1.251, 9.656, 11.678], [2.397, 4.826, 14.627], [5.69, 6.514, 12.606], [5.057, 4.227, 16.17], [0.201, 2.918, 13.398], [2.201, 10.468, 16.002]]}, "structure_after_r2SCAN": {"cell_angstrom": [10.5, 10.5, 28.0], "elements": "Si Si O O O Si O Si Si O O Si O O Si O O O O O O Si O O Si Si Si Si O O O Si O O O O Si O Si O O O O O Si O O O Si O O Si O Si O O Si O O O Si O Si O O O O O Si O Si O Hf O Hf O O O O O O O O O Hf Hf Hf Hf O O O O O O O Hf Hf Hf O O O O O Hf Hf O O O O Hf O Hf O O O Hf O Hf Hf O Hf O O Hf O O O O Hf Hf Hf O Hf O O O O O Hf O Hf O O O O O O O Be O O O Be Be Be O O Be Be O Ta Ta O", "tags": "1101001110111000010010110100001001100010000000110111110001011111001110111111111111212121212221121122212222212222121221221212122121211121211112221111111111111111111", "positions_angstrom": [[9.165, 6.054, 11.834], [5.688, 7.508, 9.432], [6.332, 1.3, 5.14], [1.36, 8.228, 11.335], [5.314, 8.679, 8.347], [4.929, 1.329, 5.993], [2.179, 1.32, 10.173], [7.942, 3.416, 10.415], [0.966, 0.81, 15.587], [9.841, 3.925, 6.867], [4.441, 4.318, 12.278], [9.154, 0.767, 11.618], [2.522, 3.842, 10.67], [1.359, 10.039, 5.386], [8.41, 9.022, 7.334], [3.289, 8.158, 5.567], [5.456, 6.79, 6.363], [6.348, 3.324, 10.703], [3.045, 9.826, 7.579], [9.927, 9.384, 6.905], [4.503, 6.48, 10.005], [8.284, 3.799, 7.328], [8.596, 1.928, 10.588], [7.764, 6.282, 16.561], [10.483, 0.13, 6.032], [6.216, 9.856, 14.503], [7.74, 1.018, 5.914], [6.879, 6.454, 7.058], [4.402, 2.863, 6.074], [0.426, 1.409, 6.902], [0.378, 2.818, 11.503], [3.821, 6.833, 6.346], [3.861, 0.31, 5.303], [4.334, 1.832, 11.658], [6.29, 2.622, 13.196], [8.003, 7.577, 6.729], [0.567, 2.962, 7.293], [3.082, 6.84, 7.824], [1.444, 2.762, 10.242], [7.867, 2.301, 6.901], [8.279, 9.181, 8.926], [9.19, 0.723, 5.16], [6.716, 6.516, 8.677], [3.444, 5.372, 5.719], [4.472, 10.071, 8.353], [1.948, 3.514, 6.719], [9.036, 1.656, 13.07], [4.297, 10.392, 9.909], [2.856, 9.693, 5.949], [5.199, 10.194, 13.334], [8.582, 4.583, 11.368], [3.311, 5.802, 9.02], [6.419, 8.287, 10.617], [5.358, 3.024, 11.941], [8.104, 3.951, 8.92], [0.556, 2.949, 8.911], [3.469, 4.04, 6.669], [3.539, 4.087, 15.277], [7.447, 10.14, 6.696], [7.099, 8.514, 14.298], [3.696, 7.25, 15.213], [2.815, 10.204, 12.137], [1.603, 6.678, 11.269], [0.277, 5.888, 11.825], [3.98, 4.497, 8.174], [5.157, 0.792, 7.527], [1.907, 6.09, 9.771], [8.147, 9.994, 11.458], [3.433, 0.704, 10.994], [7.414, 4.981, 6.633], [7.983, 8.71, 10.481], [8.801, 7.364, 10.923], [7.827, 6.939, 18.478], [0.299, 5.457, 16.516], [7.797, 2.02, 18.567], [2.303, 6.326, 15.101], [6.361, 0.592, 18.368], [8.092, 2.901, 16.791], [5.355, 9.521, 15.87], [5.002, 2.557, 16.81], [5.134, 5.229, 17.722], [9.598, 2.86, 19.171], [2.501, 9.591, 22.77], [5.871, 7.714, 18.991], [2.499, 2.907, 21.245], [8.94, 4.708, 16.402], [5.998, 8.156, 21.251], [9.689, 9.428, 17.388], [4.249, 6.752, 20.765], [6.019, 2.914, 19.208], [9.5, 9.587, 22.775], [7.749, 9.274, 20.958], [2.498, 1.531, 22.717], [9.587, 7.926, 19.036], [7.77, 8.734, 17.463], [4.251, 0.242, 22.342], [2.478, 9.264, 17.427], [7.681, 2.38, 14.477], [2.499, 6.781, 22.72], [0.749, 9.274, 20.955], [0.752, 6.753, 20.764], [0.743, 2.016, 16.66], [0.749, 4.024, 20.952], [5.999, 2.908, 21.245], [7.75, 0.24, 22.343], [2.497, 4.339, 22.772], [7.748, 6.754, 20.764], [2.29, 5.39, 18.629], [4.248, 1.503, 20.761], [7.75, 5.491, 22.344], [0.752, 1.502, 20.759], [9.5, 2.907, 21.245], [6.83, 4.36, 15.096], [6.001, 4.336, 22.774], [9.224, 5.419, 18.48], [4.249, 5.491, 22.346], [7.751, 1.503, 20.76], [5.831, 9.374, 17.687], [0.75, 5.49, 22.343], [9.5, 6.778, 22.718], [0.642, 1.665, 18.607], [4.25, 4.025, 20.957], [0.827, 7.832, 16.953], [9.5, 8.157, 21.249], [2.465, 7.945, 19.135], [4.252, 9.277, 20.954], [9.499, 1.527, 22.714], [2.545, 2.386, 19.021], [2.5, 8.157, 21.248], [4.456, 1.748, 18.559], [0.75, 0.242, 22.341], [3.703, 7.636, 16.878], [3.904, 6.467, 18.698], [0.956, 10.176, 18.326], [5.999, 9.585, 22.779], [1.755, 4.107, 13.422], [9.5, 4.337, 22.772], [3.988, 10.265, 18.259], [6.833, 6.598, 14.084], [10.207, 10.28, 15.69], [0.58, 6.377, 18.568], [6.0, 1.525, 22.712], [7.75, 4.025, 20.955], [5.997, 6.776, 22.72], [0.115, 0.147, 11.591], [3.475, 8.414, 14.198], [8.653, 6.206, 13.365], [7.176, 0.594, 14.994], [4.513, 5.916, 11.96], [5.002, 6.289, 15.186], [2.888, 6.095, 12.138], [1.103, 1.491, 14.116], [1.063, 6.627, 15.948], [3.82, 9.583, 13.25], [2.846, 4.444, 12.052], [9.16, 0.551, 18.301], [9.483, 3.68, 14.594], [1.297, 9.68, 11.684], [2.466, 4.844, 14.572], [5.764, 6.515, 12.555], [5.151, 4.286, 16.084], [0.259, 2.94, 13.337], [2.312, 10.484, 15.897]]}, "run_times": ["melt and quench of 2 cells with the learned potential PET-MAD, 64 runs (163 atoms): 3,108 to 7,064 s each on 4 vCPUs (AMD EPYC).", "r²SCAN relaxation, 128 runs (163 atoms): 104 to 1,560 s each on 16 vCPUs (AMD EPYC, Intel Xeon).", "HSE06 single point, 4 runs (163 atoms): 369 to 661 s each on 16 vCPUs (AMD EPYC, Intel Xeon)."]}